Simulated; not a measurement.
{"material": "A free film of polar orthorhombic (Pca2₁) Hf0.5Zr0.5O2 with (100) faces, 8 layers of cations thick, at its crystal's own lattice, with 2 × (H2O taken up) on each face of the cell", "series": ["A free film of polar orthorhombic (Pca2₁) Hf0.5Zr0.5O2 with (100) faces, 8 layers of cations thick, at its crystal's own lattice, with both faces ended alike. What changes is the ending.", "A free film of polar orthorhombic (Pca2₁) Hf0.5Zr0.5O2 with (100) faces, at its crystal's own lattice, with 2 × (H2O taken up) on each face of the cell. What changes is the thickness.", "A free film of a compound in the phase polar orthorhombic (Pca2₁) with (100) faces, 8 layers of cations thick, at its crystal's own lattice, with 2 × (H2O taken up) on each face of the cell. What changes is the compound.", "A free film of Hf0.5Zr0.5O2 with faces that come from the fluorite cube's {100}, 8 layers of cations thick, at its crystal's own lattice, with 2 × (H2O taken up) on each face of the cell. What changes is the phase and its face."], "method": "Plane-wave PAW DFT in VASP 6.6.1, with static nuclei and a 600 eV cutoff, on a neutral periodic film of Zr8Hf8O36H8 with 14 Å of vacuum and a dipole correction. It was cut from the crystal's r²SCAN+rVV10 structure (indexed on a cell of 5.248, 5.039 and 5.061 Å at 90.0°, 90.2° and 90.0°), with a face of 5.039 × 5.061 Å at 90.0°. Hf and Zr fill alternate planes, which cross the film. Energies are on a 2×2 k-mesh that is shifted off Γ. Levels are on a 2×2 one with Γ, which can miss a band's edge, and so are HSE06's energies, as differences from r²SCAN+rVV10's. One-shot HSE06 is HSE06's energy and levels on r²SCAN+rVV10's orbitals, without self-consistency. There is no vibrational energy, substrate or electrode. The learned potential PET-MAD, with an electrostatic term of ours, relaxed 1158 arrangements of a face on 1 cut of the crystal, with the inside held, and then 48 whole films. It also relaxed 3 starts made from the forms that like films take at another thickness or strain, in a smaller cell or in a like compound, or from its own with Hf and Zr exchanged. With steps from PET-MAD, r²SCAN+rVV10 relaxed 6 structures, and this is the lowest that keeps the phase. The others ended +0.05, +0.05, +0.11, +0.11 and +0.12 eV from it. No larger cell was searched, and no other phase unless this film or a like one fell into it. Every atom was free, with no symmetry. The other functionals' values are single points on that structure and on its crystal's. By our own marks, a film keeps its phase if at most a twentieth of its middle layers' bonds break, as few are new, and as vectors they lie within 0.35 Å of the crystal's on average. A bond that moves by over 1.2 Å counts as broken.", "known_errors": ["r²SCAN+rVV10's adsorption energies of water, with no vibrations, against 10 heats measured on oxides' powders: 39% off on average (our mark is 25%), and 10 are too large in size; the changes between them are 59% off (mark 50%), and 26 of 33 go the right way. This missed our marks.", "r²SCAN+rVV10's adsorption energies of water and ammonia, with no vibrations, against 6 from thermal desorption off single faces of TiO2 and MgO: 24% off on average (our mark is 25%), and 5 are too large in size; the changes between them are 40% off (mark 50%), and 6 of 6 go the right way. This met our marks.", "r²SCAN+rVV10's surface energies with water, against 7 measured on powders: 62% off on average (our mark is 25%), and 0 are too large in size; the changes between them are 92% off (mark 50%), and 13 of 17 go the right way. This missed our marks.", "The crystals' ionisation energies in HSE06, one-shot or self-consistent, against 9 from photoemission on oxides and GaN: 7% off on average (our mark is 10%), and 3 are too large in size; the changes between them are 71% off (mark 50%), and 24 of 27 go the right way. This missed our marks.", "A search with twice the effort, from another seed, found a lower form, by over 0.02 J/m², in 3 of 34 films with an ending or moved ions that keep their phase. The largest gain was 0.09 J/m², or 8% of their mean surface energy.", "The records give the forms so found, but a film with no such start may have missed as much.", "With hydrogen on the faces, the levels depend on which of several nearly tied arrangements is lowest. In 33 of our first 94 watered films with several forms, those within 0.1 eV of each other differed by over 0.5 eV in the vacuum's step, and by up to 1.9 eV, or 30% of an ionisation energy.", "In PBEsol, Quantum ESPRESSO's energies for each area differ from VASP's by 1.1% on average, in 82 of our bare films.", "On average over the 306 of our bare Hf0.5Zr0.5O2 films that had both, one-shot HSE06 differs from self-consistent HSE06 by 0.2% in the energy for each area, +0.05 eV (+0.6%) in the ionisation energy and +0.13 eV (+2.4%) in the gap."], "thickness_at_the_crystal's_density_nm": 2.1, "r²SCAN+rVV10_phase": "Of the 70 bonds that its middle has as cut, it has broken 0, and it has made 0 new. As vectors they lie 0.02 Å from the crystal's. The coordination there is 6.8. So it keeps its phase.", "energies": {"about": "The film's energy over that of its crystal and the gases, for the area of its two faces, so it's their mean. The cell takes up 4 H2O, as free molecules at 0 K.", "surface_energy_J_per_m2": {"r²SCAN+rVV10": -0.068, "r²SCAN": -0.116, "PBEsol": -0.183, "LDA": -0.478, "one-shot HSE06": 0.008, "HSE06": 0.003}, "the_compound's_usual_phase": "monoclinic (P2₁/c)", "the_film's_energy_over_that_phase's_crystal_and_the_gases_meV_per_cation": {"r²SCAN+rVV10": 25.1, "r²SCAN": 31.6, "PBEsol": 18.8, "LDA": -51.7, "one-shot HSE06": 67.7, "HSE06": 67.1}, "its_own_crystal's_part_of_that_meV_per_cation": {"r²SCAN+rVV10": 38.7, "r²SCAN": 54.6, "PBEsol": 55.2, "LDA": 43.3, "one-shot HSE06": 66.1, "HSE06": 66.5}, "coverage": "7.84 × (H2O taken up) per nm²", "energy_of_the_change_from_the_bare_film_eV": {"for": "each (H2O taken up)", "r²SCAN+rVV10": -1.552, "r²SCAN": -1.373, "PBEsol": -1.379, "LDA": -1.835, "one-shot HSE06": -1.154, "HSE06": -1.156, "methods_agree_on_the_sign": "yes"}}, "r²SCAN+rVV10_stress": {"about": "The film's stress beyond its crystal's, as the mean of its two faces. It's positive where a face would shrink, and x is along the cell's first axis.", "surface_stress_N_per_m": {"xx": 0.48, "yy": -1.21, "xy": -1.28}}, "r²SCAN+rVV10_polarisation": {"the_crystal's_bound_charge_by_formal_charges": "0.04 e on each face of the cell (3 μC/cm²), positive on the top", "cations'_mean_shift_against_the_anions_along_x_y_and_the_normal_A": {"in_the_crystal": [0.0, -0.288, 0.015], "in_the_film's_middle": [0.0, -0.284, 0.006]}, "about_that_shift": "The film's is the crystal's, plus the mean change in each middle cation's offset from the centre of the 8 anions that are its nearest in the unstrained crystal.", "that_shift_in_the_middle_along_the_crystal's_as_percent_of_it": 98}, "levels_eV": {"the_top's_vacuum_over_the_bottom's": {"r²SCAN+rVV10": -0.43, "r²SCAN": -0.43, "PBEsol": -0.4, "LDA": -0.4, "HSE06": -0.44}, "about_the_edges": "Against the vacuum beside each face. The film's own edges are its last filled and first empty levels, wherever in the film they lie. The crystal's edges are those of the bulk, placed by the mean potential at the middle layers' cations, so they leave out surface states and confinement.", "the_film's_own_edges": {"r²SCAN+rVV10": {"top": {"ionisation_energy": 6.03, "electron_affinity": 1.6}, "bottom": {"ionisation_energy": 6.47, "electron_affinity": 2.03}, "gap": 4.44}, "one-shot HSE06": {"top": {"ionisation_energy": 6.8, "electron_affinity": 1.12}, "bottom": {"ionisation_energy": 7.24, "electron_affinity": 1.56}, "gap": 5.68}, "HSE06": {"top": {"ionisation_energy": 6.76, "electron_affinity": 1.18}, "bottom": {"ionisation_energy": 7.2, "electron_affinity": 1.63}, "gap": 5.57}}, "the_crystal's_edges": {"r²SCAN+rVV10": {"top": {"ionisation_energy": 6.03, "electron_affinity": 1.55}, "bottom": {"ionisation_energy": 6.47, "electron_affinity": 1.98}, "gap": 4.49}, "one-shot HSE06": {"top": {"ionisation_energy": 6.78, "electron_affinity": 1.08}, "bottom": {"ionisation_energy": 7.22, "electron_affinity": 1.51}, "gap": 5.71}, "HSE06": {"top": {"ionisation_energy": 6.76, "electron_affinity": 1.14}, "bottom": {"ionisation_energy": 7.2, "electron_affinity": 1.58}, "gap": 5.62}}, "change_in_the_crystal's_ionisation_energy_from_the_bare_film_as_the_faces'_mean": {"r²SCAN+rVV10": -1.65, "one-shot HSE06": -1.65, "HSE06": -1.67, "methods_agree_on_the_sign": "yes"}}, "r²SCAN+rVV10_structure": {"about": "Coordinations are Hoppe's effective ones, with their weighted bond lengths. An anion's charge is Bader's, with its hydrogens'. A face's anions are those down to 1.2 Å under its outer layer of cations.", "space_group_within_0.05_A": "P1", "its_cut_leaves_two_like_faces": false, "the_crystal": {"coordination": 6.8, "bond_A": 2.139, "bader_charge_e": 2.67, "anions": ["4 O on 3 cations at 2.11 Å, -1.33 e", "4 O on 4 cations at 2.18 Å, -1.34 e"]}, "layers_of_cations_from_the_top": {"coordination": [6.6, 6.7, 6.8, 6.8, 6.8, 6.8, 6.7, 6.5], "bond_A": [2.135, 2.137, 2.138, 2.138, 2.138, 2.138, 2.136, 2.132], "bader_charge_e": [2.66, 2.67, 2.67, 2.67, 2.67, 2.67, 2.67, 2.66]}, "spacings_between_them_A": [2.647, 2.627, 2.626, 2.625, 2.626, 2.628, 2.648], "their_changes_from_the_crystal's_percent": [0.9, 0.1, 0.1, 0.0, 0.1, 0.2, 0.9], "each_face's_anions_and_any_foreign_ones_inside": {"top": ["1 O on 2 cations at 2.01 Å, -1.27 e", "1 O on 3 cations at 2.13 Å, -1.34 e", "2 OH on 2 cations at 2.20 Å, -0.70 e", "1 OH2 on 1 cation at 2.31 Å, +0.02 e"], "bottom": ["1 O on 2 cations at 2.01 Å, -1.26 e", "1 O on 3 cations at 2.13 Å, -1.34 e", "2 OH on 2 cations at 2.20 Å, -0.70 e", "1 OH2 on 1 cation at 2.34 Å, +0.01 e"]}, "cell_A": [[5.039, 0.0, 0.0], [0.0, 5.061, 0.0], [0.0, 0.0, 37.2]], "fractional_positions": {"H": "0.9964 0.9807 0.8121; 0.5234 0.5276 0.8032; 0.8480 0.2414 0.7990; 0.2240 0.7151 0.7724; 0.2217 0.2367 0.2277; 0.8482 0.7641 0.2009; 0.5291 0.0554 0.1976; 0.9871 0.5000 0.1879", "O": "0.0251 0.1588 0.8038; 0.5878 0.4199 0.7837; 0.4666 0.9156 0.7763; 0.0760 0.5880 0.7679; 0.9317 0.0841 0.7307; 0.4566 0.4673 0.7152; 0.4673 0.9746 0.7080; 0.9269 0.5805 0.6952; 0.0689 0.0817 0.6579; 0.5407 0.4671 0.6443; 0.5395 0.9716 0.6386; 0.0748 0.5796 0.6244; 0.9341 0.0834 0.5870; 0.4627 0.4695 0.5736; 0.4634 0.9734 0.5684; 0.9283 0.5821 0.5537; 0.0702 0.0859 0.5163; 0.5410 0.4719 0.5030; 0.5407 0.9755 0.4979; 0.0754 0.5842 0.4831; 0.9340 0.0882 0.4458; 0.4635 0.4745 0.4325; 0.4635 0.9780 0.4273; 0.9296 0.5862 0.4126; 0.0699 0.0902 0.3750; 0.5397 0.4775 0.3623; 0.5410 0.9805 0.3565; 0.0743 0.5890 0.3416; 0.9324 0.0967 0.3044; 0.4701 0.4843 0.2929; 0.4579 0.9849 0.2856; 0.9290 0.5974 0.2688; 0.0723 0.1122 0.2320; 0.4715 0.4376 0.2241; 0.5913 0.9464 0.2171; 0.0226 0.6790 0.1953", "Hf": "0.2772 0.2150 0.7526; 0.7362 0.2220 0.6813; 0.2708 0.2192 0.6106; 0.7335 0.2216 0.5400; 0.2708 0.2239 0.4694; 0.7334 0.2269 0.3988; 0.2707 0.2297 0.3283; 0.7237 0.2394 0.2576", "Zr": "0.7228 0.7234 0.7432; 0.2665 0.7186 0.6722; 0.7354 0.7207 0.6017; 0.2675 0.7224 0.5311; 0.7363 0.7249 0.4605; 0.2682 0.7272 0.3899; 0.7401 0.7351 0.3192; 0.2770 0.7317 0.2475"}}, "run_times": ["a search of the faces with the learned potential PET-MAD, 5 runs (48 to 60 atoms): 145 to 603 s each on 16 vCPUs (AMD EPYC, Intel Xeon).", "relaxations with the learned potential PET-MAD, 4 runs (48 to 60 atoms): 35 to 57 s each on 8 vCPUs (AMD EPYC, Intel Xeon).", "a film's PBEsol single point in Quantum ESPRESSO (48 atoms): 823 s on 16 vCPUs (AMD EPYC).", "a crystal's PBEsol single point in Quantum ESPRESSO (12 atoms): 73 s on 8 vCPUs (AMD EPYC)."]}